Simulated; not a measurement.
{"formula": "Cs3LiFeO4", "space_group": "Cc", "property": "effective masses", "method": {"name": "r²SCAN+U without spin–orbit coupling or phonons, as the bare bands' conductivity masses, averaged over each edge's carriers at 300 K", "program": "The DFT code and BoltzTraP2 26.3.1"}, "notes": ["A carrier's mass is the harmonic mean over directions.", "The distance to the next band is the least at one k-point, among the states within 0.1 eV of the edge.", "The moments are held in their order, which a real crystal may have lost at 300 K. Another order, even of nearly the same energy, can halve or double a heavy mass.", "These masses can depend strongly on the U, and with the same U two codes differed by a quarter in one of our tests. Real carriers in such a crystal may hop as small polarons, which are left out.", "Coordinates of k are in the reciprocal axes of the conventional cell.", "The remaining notes are on the crystal's structure and ground state.", "In our tests on oxides, the gap in r²SCAN with a U missed measured ones by 0.5 eV on average, and was about as often too wide as too narrow.", "r²SCAN+U can choose the wrong magnetic order, or give one to a crystal that really has none."], "caution": "Some of these results are doubtful; see the notes after them.", "values": {"electron_mass_mₑ": 6.9, "electron_masses_by_direction_mₑ": {"at 23° from [101]": 3.9, "along b": 6.2, "at 3° from [10−1]": 50}, "electron_density_of_states_mass_mₑ": 8.5, "effective_density_of_conduction_states_at_300_K_per_cm3": 6.2e+20, "conduction_bottom_at": "zone-boundary point k = (0.5, 0.5, −0.5)", "distance_to_the_next_conduction_band_of_its_spin_eV": 1.06, "hole_mass_mₑ": 8.3, "hole_masses_by_direction_mₑ": {"at 13° from [101]": 5.8, "along b": 6.9, "at 13° from [10−1]": 22}, "hole_density_of_states_mass_mₑ": 9.2, "effective_density_of_valence_states_at_300_K_per_cm3": 7e+20, "valence_top_at": "zone-boundary point k = (1, 0, −0.5)", "distance_to_the_next_valence_band_of_its_spin_eV": 0.24}, "structure": {"cell": {"a": 10.673, "b": 10.674, "c": 6.787, "beta": 106.77}, "sites": [["Cs", "4a", 0, 0.0879, 0], ["Cs", "4a", 0.1426, 0.3811, 0.3361], ["Cs", "4a", 0.3383, 0.0706, 0.4234], ["Li", "4a", 0.4769, 0.2589, 0.0805], ["Fe", "4a", 0.2302, 0.2571, 0.8334], ["O", "4a", 0.0904, 0.3591, 0.784], ["O", "4a", 0.1425, 0.1318, 0.6704], ["O", "4a", 0.2995, 0.2631, 0.109], ["O", "4a", 0.3841, 0.2599, 0.7723]], "relaxed_in": "r²SCAN+U (U = 2.5 eV on Fe)", "starting_structure": "a guess, made by putting other elements into another crystal's structure, and relaxing or resizing it with learned potentials"}, "ground_state": {"method": "r²SCAN+U", "program": "dft", "energy_above_hull_meV_per_atom": 10, "magnetic_order": "antiferromagnetic"}, "notes_on_the_results": {"notes": ["The gap of these bands, 1.45 eV, is well under HSE06's, 2.68, but HSE06 can overstate the gaps of such compounds, so either may be the nearer.", "The remaining notes are on the crystal's structure and ground state.", "The crystal's relaxation moved far from the starting structure."], "on_the_method": {"known_error": "We have no test on magnets or on bands as narrow as its electrons' and holes', whose masses depend strongly on the functional and the U, and whose real carriers often hop as small polarons."}}, "run_times": {"this_property": ["r²SCAN+U single point with band energies, 5 runs (18 atoms, 120 k-points, spin-polarised): from 88 s (bands at 1 k-point) to 3.5 min (bands at 320 k-points) on 16 vCPUs (Intel Xeon), summing to 13 min.", "BoltzTraP2, band interpolation and Boltzmann transport (18 atoms, 6 bands, 333 irreducible k-points): 3 s on 4 vCPUs (AMD EPYC).", "Together these used 3.4 vCPU-hours."]}}